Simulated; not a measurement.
{"formula": "K5La4Si4O16F", "space_group": "I-4", "property": "spin–orbit splittings at the band edges", "method": {"name": "r²SCAN with spin–orbit coupling", "program": "dft", "known_error": "In our tests on 11 semiconductors with no atom heavier than tellurium, r²SCAN's split-off energies were typically 5% under the measured ones (in Carrier and Wei, arXiv:cond-mat/0403409), while its gaps are usually too narrow, and its spin splittings have had only one test against measurement (Sakano et al., arXiv:1205.3005)."}, "notes": ["The bands, and so the gap, were made self-consistent with spin–orbit coupling, with no atom moved.", "Coordinates of k are in the reciprocal axes of the conventional cell.", "The remaining notes are on the crystal's structure and ground state.", "The gap in r²SCAN is typically 20 to 30% too narrow, by our tests."], "values": {"r²SCAN_gap_without_the_coupling_eV": 5.56, "r²SCAN_gap_with_the_coupling_eV": 5.52, "valence_top_at": "Γ", "conduction_bottom_at": "near k = (0.83, 0.17, 0)", "valence_spin_splitting_meV": 0, "valence_spin_splitting_coefficient_α_eV_Å": "under 0.05", "conduction_spin_splitting_meV": 14, "conduction_spin_splitting_coefficient_α_eV_Å": 0.07}, "structure": {"cell": {"a": 12.515, "c": 5.537}, "sites": [["K", "2a", 0, 0, 0], ["K", "8g", 0.0928, 0.3971, 0.4996], ["La", "8g", 0.1179, 0.8147, 0.5141], ["Si", "8g", 0.1035, 0.2456, 0.0078], ["O", "8g", 0.0364, 0.2062, 0.245], ["O", "8g", 0.0494, 0.199, 0.7608], ["O", "8g", 0.1149, 0.3758, 0.9963], ["O", "8g", 0.1995, 0.7752, 0.9549], ["F", "2b", 0, 0, 0.5]], "relaxed_in": "r²SCAN", "starting_structure": "a calculated one from the Materials Project"}, "ground_state": {"method": "r²SCAN", "program": "dft", "energy_above_hull_meV_per_atom": 0, "magnetic_order": "none"}, "notes_on_the_results": {"notes": ["Without the coupling, neither edge is a threefold level that lies clear of the other bands, so no split-off energy is given.", "Spins at the valence edge: the band's two branches lie within 1 meV of each other. Near Γ they have no splitting that is linear in k, or one with a coefficient under 0.05 eV Å.", "Spins at the conduction edge: the band's two branches lie 14 meV apart. The edge lies 0.118 Å⁻¹ from the zone-boundary point k = (1, 0, 0), where time reversal makes them meet, and 5.2 meV lower than the band there. Near that point they part by 2αk, with a linear coefficient α of 0.07 eV Å across [0 0 1] and next to nothing along it. The spins turn the opposite way to k as k goes round the point, in Dresselhaus's pattern. Their component along any one axis makes up at most 50% of their squared length, with each direction of k weighted by its splitting squared. Rashba's pattern makes up 0% of the spins' squared length, with the same weights."]}, "run_times": {"this_property": ["r²SCAN+SOC single point with band energies (30 atoms, 24 k-points, with a search for the band edges over many further k-points): 1.8 min on 16 vCPUs (AMD EPYC)."]}}